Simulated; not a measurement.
{"material": "amorphous Al₆₂B₃₈ oxynitride with 49% N", "family": "silicate glasses and oxynitrides", "design": {"base": "Al", "second": "B", "second_percent": 38, "third": null, "third_percent": 0, "fourth": null, "fourth_percent": 0, "nitrogen": 49}, "nominal_atomic_percent": {"Al": 28.12, "B": 17.23, "N": 26.78, "O": 27.87}, "method": "One cell of this glass, which learned potentials quenched from the melt and DFT then relaxed. One cell's values scatter about the glass's. Springs kept the hot anions from pairing. So fast a quench leaves more disorder than a real glass has, and the composition may really crystallise or unmix. VASP then calculated the cells in r²SCAN+rVV10 at one k-point, without spin. A cell counts as relaxed if no force is over 0.15 eV/Å. A learned potential proposes how the ions follow a strain or a field, and directions in which it slides are pinned. That can leave one cell's modulus a fifth too high. The moduli are Voigt's averages, an upper bound. Neighbours are counted within 1.32 times the cation's usual distance to its three nearest anions, and their means are over the cations. The mean bond length averages each kind of bond's median. The formation energy is from the elements' crystals and molecules, whose runs had their own cutoff and k-meshes, with no correction. The electrons' responses are plain r²SCAN's. The spectrum is of independent electrons on a finer mesh, with the empty bands raised by HSE06's shift. Tauc's line is fitted where α is 30,000 to 200,000 per cm, and no gap is given where it ends well below the cells' lowest transitions. The index is at 633 nm, from ε∞ in a finite field, with that spectrum's dispersion.", "check_against_measurements": {"summary": "Against measurements on dense films and bulk glasses of oxides and oxynitrides, this method's mean error, and its root-mean-square error in a change, were: density 1% low and 5% (45 cases); Young's modulus 18% low and 21% (29 cases); index 1% high and 3% (34 cases); dielectric constant κ 3% low and 37% (76 cases); Tauc gap 13% low and 23% (31 cases, and 1 with no value). Over amorphous materials of all sorts, they were 1% high and 2% for 50 bond lengths, and 1% high and 13% for 53 coordination numbers. No formation energy or thermal conductivity was compared.", "properties": {"density": {"bar": "met", "least_change_taken_as_resolved": "12%"}, "Young's modulus": {"bar": "missed, with an error in a change of 21% (23% among films), against a bar of 11% and 64% for predicting no change", "least_change_taken_as_resolved": "26%"}, "refractive index": {"bar": "missed, with an error in a change of 4.1% among films, against a bar of 3.5% and 19% for predicting no change", "least_change_taken_as_resolved": "7%"}, "dielectric constant κ": {"bar": "missed, with an error in a change of 37% (45% among films), against a bar of 15% and 90% for predicting no change", "least_change_taken_as_resolved": "45%"}, "Tauc gap": {"bar": "missed, with an error in a change of 23%, against a bar of 9% and 39% for predicting no change", "least_change_taken_as_resolved": "26%"}, "mean bond length": {"bar": "missed, with an error in a change of 2.7% among films, against a bar of 2% and 22% for predicting no change", "least_change_taken_as_resolved": "4%"}, "mean coordination number": {"bar": "missed, with an error in a change of 13% (15% among films), against a bar of 10% and 69% for predicting no change", "least_change_taken_as_resolved": "17%"}}}, "caution": "Some of these results are doubtful; see the notes after them.", "atoms_in_the_cell": {"Al": 28, "B": 17, "N": 27, "O": 27}, "density_g_per_cm3": 2.69, "youngs_modulus_gpa": 133.918, "mean_coordination": 3.711, "mean_bond_length_angstrom": 1.721, "formation_energy_ev_per_atom": -1.951, "static_dielectric_constant": 7.886, "refractive_index": 1.824, "tauc_gap_ev": 4.203, "bulk_modulus_gpa": 97.748, "shear_modulus_gpa": 52.655, "electronic_dielectric_constant": 3.241, "hse06_gap_between_levels_at_gamma_ev": 3.992, "failures": [], "structure_from_the_learned_potential": {"cubic_cell_side_angstrom": 10.263, "positions_angstrom": {"Al": [[6.341, 1.869, 9.931], [8.313, 0.859, 8.178], [2.198, 2.005, 4.178], [2.041, 9.282, 10.013], [10.086, 1.054, 5.925], [3.864, 7.285, 4.369], [4.252, 7.862, 1.227], [8.669, 6.277, 5.471], [4.31, 4.381, 0.818], [4.202, 1.772, 6.593], [0.187, 1.326, 0.197], [4.766, 10.179, 4.626], [6.913, 7.951, 4.102], [7.769, 3.446, 6.903], [5.989, 5.122, 5.517], [0.03, 0.77, 3.071], [8.096, 6.713, 0.436], [6.451, 9.368, 9.927], [1.95, 9.095, 5.245], [9.716, 8.726, 0.891], [3.295, 2.086, 9.655], [3.128, 0.127, 2.557], [2.994, 4.399, 5.049], [5.179, 4.051, 8.479], [0.14, 4.009, 4.285], [8.951, 3.324, 1.744], [0.53, 2.744, 8.317], [5.622, 1.996, 2.084]], "B": [[8.644, 8.406, 8.612], [3.094, 9.972, 8.15], [4.674, 6.731, 9.206], [0.008, 5.643, 1.08], [6.287, 2.157, 4.802], [7.61, 3.289, 3.976], [8.207, 5.955, 8.048], [1.651, 8.526, 2.589], [9.359, 9.195, 4.937], [6.194, 10.028, 2.137], [0.865, 5.002, 6.701], [6.624, 4.779, 1.647], [4.776, 5.569, 3.097], [3.546, 5.527, 7.223], [3.043, 7.782, 7.455], [1.48, 3.811, 0.539], [7.43, 4.132, 9.686]], "N": [[6.9, 3.276, 8.643], [3.817, 6.716, 8.0], [8.59, 8.061, 4.923], [8.094, 8.418, 10.004], [2.429, 8.73, 8.301], [5.6, 1.222, 5.567], [4.389, 5.445, 4.522], [2.879, 0.152, 4.426], [6.856, 3.46, 5.3], [5.387, 4.469, 2.324], [4.944, 0.291, 2.751], [9.883, 6.888, 1.022], [2.344, 5.102, 6.621], [4.415, 6.838, 2.614], [0.021, 5.298, 5.55], [5.091, 8.014, 9.896], [7.764, 5.324, 6.903], [6.565, 0.495, 0.955], [1.532, 2.607, 9.951], [6.807, 2.215, 3.436], [4.718, 2.545, 0.461], [0.403, 9.866, 10.226], [4.973, 5.385, 9.701], [7.343, 3.69, 0.808], [0.172, 4.309, 1.037], [2.641, 8.831, 1.518], [8.794, 3.861, 3.46]], "O": [[7.169, 6.014, 1.674], [8.612, 1.838, 6.713], [0.414, 2.009, 4.504], [8.013, 5.414, 9.387], [3.159, 0.355, 9.427], [1.819, 1.33, 2.448], [2.58, 4.51, 0.846], [7.001, 6.218, 4.566], [0.312, 9.474, 5.716], [0.973, 1.59, 7.125], [2.043, 7.918, 3.766], [8.84, 9.504, 7.881], [1.852, 3.873, 3.794], [3.316, 2.698, 5.38], [2.954, 7.882, 6.041], [8.869, 7.162, 8.02], [9.558, 1.647, 1.71], [4.805, 4.808, 6.924], [0.286, 4.384, 7.812], [4.092, 2.654, 8.149], [6.862, 8.926, 2.592], [0.374, 9.153, 2.554], [5.243, 8.453, 4.749], [6.655, 0.523, 8.734], [9.097, 0.173, 4.327], [9.336, 1.948, 9.197], [3.645, 0.19, 7.052]]}}, "structure_relaxed_by_dft": {"cubic_cell_side_angstrom": 10.26, "positions_angstrom": {"Al": [[6.346, 1.869, 9.921], [8.312, 0.867, 8.165], [2.205, 2.015, 4.162], [2.018, 9.27, 10.017], [10.077, 1.073, 5.919], [3.862, 7.29, 4.373], [4.259, 7.888, 1.24], [8.674, 6.273, 5.476], [4.31, 4.366, 0.813], [4.184, 1.761, 6.586], [0.184, 1.32, 0.193], [4.773, 10.162, 4.621], [6.925, 7.939, 4.1], [7.764, 3.461, 6.898], [5.981, 5.119, 5.502], [0.016, 0.779, 3.077], [8.098, 6.711, 0.435], [6.458, 9.36, 9.907], [1.955, 9.101, 5.25], [9.689, 8.737, 0.917], [3.296, 2.08, 9.649], [3.122, 0.124, 2.551], [2.993, 4.403, 5.052], [5.183, 4.046, 8.455], [0.138, 4.014, 4.265], [8.933, 3.317, 1.735], [0.517, 2.76, 8.32], [5.627, 1.927, 2.056]], "B": [[8.672, 8.41, 8.602], [3.065, 9.962, 8.152], [4.68, 6.719, 9.209], [0.025, 5.651, 1.108], [6.27, 2.149, 4.799], [7.59, 3.28, 3.965], [8.237, 5.96, 8.044], [1.635, 8.521, 2.596], [9.352, 9.199, 4.944], [6.22, 9.991, 2.128], [0.864, 5.01, 6.699], [6.616, 4.776, 1.653], [4.769, 5.582, 3.088], [3.548, 5.53, 7.224], [3.039, 7.778, 7.465], [1.472, 3.814, 0.54], [7.429, 4.136, 9.679]], "N": [[6.897, 3.282, 8.635], [3.819, 6.715, 8.006], [8.596, 8.057, 4.928], [8.1, 8.412, 9.989], [2.406, 8.715, 8.309], [5.588, 1.212, 5.57], [4.383, 5.452, 4.516], [2.886, 0.16, 4.413], [6.84, 3.454, 5.302], [5.373, 4.483, 2.32], [4.945, 0.225, 2.735], [9.889, 6.899, 1.048], [2.346, 5.1, 6.641], [4.413, 6.855, 2.617], [0.029, 5.295, 5.537], [5.103, 8.009, 9.902], [7.768, 5.334, 6.907], [6.583, 0.487, 0.953], [1.526, 2.608, 9.948], [6.772, 2.211, 3.424], [4.716, 2.523, 0.468], [0.378, 9.855, 10.215], [4.984, 5.37, 9.696], [7.33, 3.678, 0.797], [0.163, 4.307, 1.046], [2.623, 8.821, 1.518], [8.78, 3.845, 3.457]], "O": [[7.189, 6.001, 1.678], [8.609, 1.858, 6.707], [0.422, 2.01, 4.496], [8.028, 5.419, 9.389], [3.135, 0.351, 9.435], [1.827, 1.341, 2.444], [2.579, 4.515, 0.848], [7.005, 6.21, 4.565], [0.32, 9.491, 5.712], [0.966, 1.609, 7.126], [2.039, 7.926, 3.779], [8.846, 9.514, 7.865], [1.855, 3.878, 3.793], [3.308, 2.7, 5.382], [2.959, 7.887, 6.047], [8.912, 7.163, 8.013], [9.552, 1.645, 1.705], [4.816, 4.815, 6.912], [0.281, 4.4, 7.821], [4.092, 2.648, 8.143], [6.915, 8.9, 2.583], [0.356, 9.169, 2.574], [5.261, 8.444, 4.75], [6.66, 0.528, 8.729], [9.082, 0.189, 4.344], [9.326, 1.952, 9.197], [3.607, 0.191, 7.052]]}}, "notes_on_the_results": {"known_limit": "Over the 6 cells of amorphous Al₆₂B₃₈ oxynitride with 49% N, 6 of the 100 B atoms have only two neighbours. The learned potential's fast quench often leaves such atoms, so boron's coordination here, and the properties that depend on it, needn't be a real glass's."}, "run_times": ["melt and quench on the learned potential PET-MAD-S 1.6 (with VASP's single points, to correct its pressure), 6 runs (95 to 99 atoms): 6,645 to 11,014 s each on 4 vCPUs (AMD EPYC).", "r²SCAN+rVV10 relaxation in VASP, 6 runs (95 to 99 atoms): 226 to 645 s each on 16 vCPUs (AMD EPYC).", "r²SCAN response to a field in VASP, 4 runs (95 to 99 atoms): 375 to 657 s each on 16 vCPUs (AMD EPYC, Intel Xeon).", "r²SCAN+rVV10 force constants in VASP, 4 runs (95 to 99 atoms): 307 to 679 s each on 16 vCPUs (AMD EPYC, Intel Xeon).", "r²SCAN+rVV10 elastic constants in VASP, 6 runs (95 to 99 atoms): 577 to 1,177 s each on 16 vCPUs (AMD EPYC, Intel Xeon).", "HSE06 levels in VASP, 4 runs (95 to 99 atoms): 73 to 100 s each on 16 vCPUs (AMD EPYC, Intel Xeon).", "r²SCAN optical spectrum in VASP, 4 runs (95 to 99 atoms): 339 to 390 s each on 16 vCPUs (AMD EPYC, Intel Xeon)."]}